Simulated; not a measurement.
{"formula": "LiAgCuCl4", "space_group": "Imma", "property": "magnetic ground state among collinear orders", "method": {"name": "r²SCAN+U (U = 3 eV on Cu)", "program": "dft", "known_error": "It can choose the wrong order, or give one to a crystal that really has none, and on three antiferromagnets of divalent Cu in our tests, r²SCAN with a U made the strongest coupling 1.3 to 1.9 times the measured one. Its competing phases and elements may have used any of our builds. Put on one zero, their energies agreed within 0.13 meV per atom in nine of ten, but about one magnetic run in fifty ended in another state."}, "notes": ["The moments are spins alone, and a site's is that within a sphere whose radius is about 0.4 of its atom's shortest bond.", "A label such as Cl1 counts that element's sites, in the structure's order.", "In our tests on five chlorides and bromides, the gap in r²SCAN with a U was up to 1.5 eV too narrow.", "Where Cu is beyond divalent, the gap and the moments can be false: r²SCAN with a U gave both to LaCuO₃, whose films are paramagnetic metals (Wang et al., arXiv:2504.07369, 2025)."], "caution": "Some of these results are doubtful; see the notes after them.", "structure": {"cell": {"a": 7.693, "b": 7.761, "c": 9.922}, "sites": [["Li", "4c", 0.25, 0.25, 0.25], ["Ag", "4e", 0, 0.25, 0.639], ["Cu", "4a", 0, 0, 0], ["Cl", "8h", 0, 0.029, 0.2275], ["Cl", "8i", 0.2207, 0.25, -0.0025]], "relaxed_in": "r²SCAN+U (U = 3 eV on Cu)", "starting_structure": "a calculated one from the Alexandria database"}, "values": {"magnetic_order": "antiferromagnetic", "kind_of_order_is_decided_in_this_method": true, "net_moment_μB_per_formula_unit": 0.0, "site_moments_μB": {"Cu": [0.58, -0.58], "Cl1": [0.07, -0.07], "Cl2": [0.06, -0.06]}, "list_of_orders": [{"order": "the ground state's order (spins opposed in none of the Cu–Cu pairs at 3.88 Å and all at 6.28 Å)", "energy_meV_per_magnetic_atom": -5.3}, {"order": "spins opposed in none of the Cu–Cu pairs at 3.88 Å and half at 6.28 Å", "energy_meV_per_magnetic_atom": -4.2}, {"order": "spins opposed in half of the Cu–Cu pairs at 3.88 Å and half at 6.28 Å", "energy_meV_per_magnetic_atom": -1.7}, {"order": "spins opposed in all of the Cu–Cu pairs at 3.88 Å and none at 6.28 Å", "energy_meV_per_magnetic_atom": 0.0}, {"order": "parallel spins", "energy_meV_per_magnetic_atom": 0}]}, "ground_state": {"method": "r²SCAN+U", "program": "dft", "energy_above_hull_meV_per_atom": 35}, "notes_on_the_results": {"notes": ["By their coarse meshes of k-points, the list's energies can be several meV off.", "Spins are parallel out to 3.88 Å, and opposed in all of the Cu–Cu pairs at 6.28 Å and in all at 7.38 Å. The spins form alternating (001) layers, 5.0 Å apart.", "This is the lowest state found from nine collinear starts. The list's distances and energies, per Cu, are from rougher runs with fewer k-points, on the structure relaxed from parallel spins. With the full k-points, and relaxed only where that promised a gain, this state lies 5.3 meV per Cu below parallel spins. Relaxing this order promised next to no gain, so its structure is the one to which the parallel start relaxed. The list leaves out further states, from +1.8 up.", "The electrons with a U may settle in several states, and this is the lowest that a search found in this cell."]}}